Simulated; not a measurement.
{"formula": "HgGa4Sb4Te", "space_group": "R3m", "property": "surface energy and band edges", "of": {"face": "(0 1 -1 20)", "terminations": ["HgGa4Sb4Te, with HgGa4Sb4Te at 2.20 Å beneath it as cut", "HgGa4Sb4Te, with HgGa4Sb4Te at 2.20 Å beneath it as cut"]}, "method": {"name": "r²SCAN+rVV10 on a slab, with HSE06 for the band edges that are marked so", "program": "dft", "known_error": "In our tests on ten faces, ionisation energies were on average 0.4 eV off in HSE06 and 0.8 in r²SCAN, and up to 1.1 and 1.7 too low (MgO), and seven faces' affinities 0.3 and 0.4 eV off on average, and up to 0.9 and 1.2; the surface energy is untested."}, "notes": ["The cut breaks 5.2 Ga–Sb (2.65 to 2.66 Å), 0.7 Ga–Te (2.62 Å), 0.7 Hg–Sb (2.71 Å) and 0.7 Hg–Te (2.83 Å) bonds per nm², for the two new faces together.", "The slab's two sides end in the same planes, but their atoms may lie differently, so its energy and stress are their means, and any pair of numbers has one for each.", "The slab is bare and stoichiometric. A learned potential (PET-OMat) chose its cut and starting positions, from which r²SCAN+rVV10 relaxed it, with its middle held. A reconstruction may have been missed.", "The remaining notes are on the crystal's structure and ground state.", "Without spin–orbit coupling, a narrow gap in r²SCAN+rVV10 of a compound of Sb, Te, Hg or Tl can be too wide as well as too narrow.", "With spin–orbit coupling a gap in r²SCAN+rVV10 is usually too narrow, so it needn't be nearer the real one than the gap without."], "caution": "Some of these results are doubtful; see the notes after them.", "values": {"mean_surface_energy_J_per_m2": 0.59, "ionisation_energy_eV": [4.78, 4.53], "electron_affinity_eV": [4.57, 4.31], "ionisation_energy_hse06_eV": [4.93, 4.68], "electron_affinity_hse06_eV": [4.36, 4.1], "mean_tensile_surface_stress_averaged_over_directions_N_per_m": 0.3, "outer_atoms_move_out_from_slab_middle_A": [{"Te": 0.38, "Ga": {"least": -0.73, "greatest": -0.53}, "Sb": {"least": 0.14, "greatest": 0.24}, "Hg": -0.26}, {"Te": 0.32, "Ga": -0.5, "Sb": 0.26, "Hg": -0.8}]}, "structure": {"cell": {"a": 4.352, "c": 54.059}, "sites": [["Hg", "3a", 0, 0, 0], ["Ga", "3a", 0, 0, 0.196], ["Ga", "3a", 0, 0, 0.3993], ["Ga", "3a", 0, 0, 0.594], ["Ga", "3a", 0, 0, 0.7976], ["Sb", "3a", 0, 0, 0.0502], ["Sb", "3a", 0, 0, 0.245], ["Sb", "3a", 0, 0, 0.4483], ["Sb", "3a", 0, 0, 0.8466], ["Te", "3a", 0, 0, 0.6425]], "relaxed_in": "r²SCAN+rVV10", "starting_structure": "a calculated one, made by putting other elements into a structure from the Materials Project or the Crystallography Open Database and relaxing it with the learned potential PET-OMat", "slab": {"atoms": 80, "thickness_A": 17.6, "surface_cell": {"a": 4.35, "b": 30.92, "gamma": 90.0}}}, "ground_state": {"method": "r²SCAN+rVV10", "program": "dft", "energy_above_hull_meV_per_atom": 15, "magnetic_order": "none"}, "notes_on_the_results": {"notes": ["Relaxing moves Hg atoms by up to 1.1 Å, so the values are of a face that has rearranged, and may no longer end as it was cut.", "The values leave out spin–orbit coupling, which takes the crystal's gap from 0.21 to 0.00 eV, and can move both band edges. If it inverts the bands, the real face may have states that cross the gap."]}, "run_times": {"this_property": ["The learned potential PET-OMat, first guess at the structure, which DFT may not use (10 atoms): 8 s on 4 vCPUs (Intel Xeon).", "The learned potential PET-OMat, screening and relaxations of candidate slabs, 4 runs (at most 128 atoms): from 44 s (1 face) to 4.7 min (14 faces) on 16 vCPUs, summing to 7.9 min.", "r²SCAN+rVV10 relaxation in a fixed cell, 6 runs (cell with vacuum): from 52 s (50 atoms, 6 k-points, 4 steps) to 5.3 min (80 atoms, 6 k-points, 6 steps) on 16 vCPUs (AMD EPYC), summing to 15 min.", "r²SCAN+rVV10 relaxation in a fixed cell (50 atoms, 6 k-points, cell with vacuum, 5 steps): 6 s on one H100 GPU.", "r²SCAN+rVV10 single point, 21 runs: from 16 s (20 atoms, 15 k-points, cell with vacuum) to 11 min (100 atoms, 21 k-points, cell with vacuum) on 16 vCPUs (AMD EPYC), summing to 53 min.", "r²SCAN+rVV10 single point, 4 runs: from 51 s (10 atoms, 112 k-points) to 2.0 min (50 atoms, 7 k-points, cell with vacuum) on 4 vCPUs, summing to 4.6 min.", "r²SCAN+rVV10 single point (20 atoms, 416 k-points): 8 s on one H100 GPU.", "r²SCAN+rVV10 single point with band energies, 2 runs (80 atoms, cell with vacuum): 3.8 min (8 k-points, bands at 11 k-points) and 5.0 min (7 k-points, bands at 15 k-points) on 16 vCPUs (AMD EPYC).", "r²SCAN+rVV10 single point with band energies, 2 runs (10 atoms, bands at 1 k-point): 12 s (64 k-points) and 14 s (100 k-points) on 4 vCPUs (AMD EPYC).", "HSE06 single point with band energies, 2 runs (10 atoms, 64 k-points, bands at 3 k-points): 56 to 66 s each on 16 vCPUs.", "HSE06 single point, 2 runs (cell with vacuum): 8.5 min (20 atoms, 15 k-points) and 59 min (50 atoms, 3 k-points) on 16 vCPUs (AMD EPYC).", "HSE06 single point (50 atoms, 4 k-points, cell with vacuum): 49 min on 32 vCPUs (AMD EPYC).", "Together these used 68 vCPU-hours and 15 s of an H100.", "These runs were for 5 cuts of its faces together."]}}